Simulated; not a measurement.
{"formula": "FeNi3Ge", "space_group": "C2/c", "property": "magnetic ground state among collinear orders", "method": {"name": "r²SCAN", "program": "dft", "known_error": "On metals of V to Ni other than oxides and halides in our tests, it told rightly whether a magnet has a net moment or is an antiferromagnet in 82 of 96, made strong magnets' net moments 14% too large on average, and gave moments to 13 of 22 that have no magnetic order. Its competing phases and elements may have used any of our builds. Put on one zero, their energies agreed within 0.13 meV per atom in nine of ten, but about one magnetic run in fifty ended in another state."}, "notes": ["The moments are spins alone, and a site's is that within a sphere whose radius is about 0.4 of its atom's shortest bond.", "A label such as Ni1 counts that element's sites, in the structure's order.", "Moments that are too large can reverse the polarisation's sign, as they do in iron.", "r²SCAN puts the magnetic metals Cr, Fe and Co too low in energy beside many of their compounds, so one that has been made can seem unstable, most of all where that element is among its competing phases.", "In our tests r²SCAN made most magnetic metals' net moments too large, a few by over half. A weak moment can be several times too large, and even a large one may not be real."], "caution": "Some of these results are doubtful; see the notes after them.", "structure": {"cell": {"a": 4.251, "b": 12.976, "c": 4.246, "beta": 103.82}, "sites": [["Fe", "4e", 0, 0.1446, 0.25], ["Ni", "4e", 0, 0.5535, 0.25], ["Ni", "4e", 0, 0.7502, 0.25], ["Ni", "4e", 0, 0.9484, 0.25], ["Ge", "4e", 0, 0.3572, 0.25]], "relaxed_in": "r²SCAN", "starting_structure": "a calculated one from the Alexandria database"}, "values": {"magnetic_order": "ferromagnetic", "kind_of_order_is_decided_in_this_method": true, "net_moment_μB_per_formula_unit": 4.31, "magnetisation_T": 0.88, "site_moments_μB": {"Fe": 3.08, "Ni1": 0.37, "Ni2": 0.53, "Ni3": 0.5}, "spin_polarisation_at_fermi_level_percent": -23, "list_of_orders": [{"order": "parallel spins", "energy_meV_per_magnetic_atom": 0}, {"order": "spins opposed in all of the Fe–Fe pairs at 3.79 Å and half at 4.32 Å", "energy_meV_per_magnetic_atom": 16.6}, {"order": "spins opposed in 1/4 of the Fe–Fe pairs at 3.79 Å and 1/4 at 4.32 Å", "energy_meV_per_magnetic_atom": 19.7}, {"order": "spins opposed in none of the Fe–Fe pairs at 3.79 Å and half at 4.32 Å", "energy_meV_per_magnetic_atom": 22}]}, "ground_state": {"method": "r²SCAN", "program": "dft", "energy_above_hull_meV_per_atom": 41}, "notes_on_the_results": {"notes": ["By their coarse meshes of k-points, the list's energies can be several meV off.", "The polarisation is averaged over about 0.1 eV, and is negative since it favours the minority spin.", "This is the lowest state found from 13 collinear starts. The list's distances and energies, per magnetic atom, are from rougher runs with fewer k-points, on the structure relaxed from parallel spins. With the two compared states relaxed and with the full k-points, the best other state lies 13.5 meV per magnetic atom higher. The list leaves out further states, from +38 up. The atoms that count as magnetic here are all of the Fe and 2/3 of the Ni."]}}